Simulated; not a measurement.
{"formula": "CaLa2InO", "space_group": "P4/mmm", "property": "orbital make-up of the electronic states", "method": {"name": "r²SCAN+rVV10, with Löwdin's projections of the states", "program": "our DFT code", "known_error": "In our tests on 61 crystals, our DFT code and VASP agreed within 0.05 eV on a centre and 1 point on a share nine times in ten, but another choice of orbitals often changes a share by 10 to 60% of itself, and typically moves a centre by 0.1 eV, or by 0.3 for an early metal's d and 0.7 for a metal's p."}, "notes": ["Our DFT code projects the states on free atoms' orbitals, made orthogonal by Löwdin's method, and our own script averages over energy, so counts and shares are approximate.", "A shell's centre is the mean energy of the middle 80% of its filled states, over all its element's atoms, and its marks are the means around their 10% and 90% points. Its count includes its share of the bonds, so a formally empty shell has one too.", "What a shell has below the lowest energy that is counted, as in the 2s bands of N, O and F, is left out, so its count can be short.", "Energies are from the Fermi level, and states are counted down to −12 eV, or −17 for In 5s. A shell may have gaps between its marks, so its centre is a mean and needn't be a level. Weight in a distant band can pull a mark far out, and the centre too.", "Densities of states are of both spins, and are converged to about 5%, except beside narrow peaks and in dips. Those at the Fermi level are averaged over about 0.1 eV, so beside a steep edge they take in its tail.", "The rest of the states lies in shells that aren't named, such as most elements' outer s, or in no orbital, as between the atoms. Most metals' empty p shells aren't projected on, so their neighbours' counts and shares take in part of that weight.", "The empty d shell of Ca is projected on for the shares, and not for the counts.", "The d shells of Ca and La are wide enough to take in part of the neighbours' states, so their weight in the filled states and at the Fermi level can be too high.", "The f shell of La is empty in the free atom, so its count is mixed in from other states, and its weight in the filled states and at the Fermi level depends much on the projection.", "These states are calculated without spin–orbit coupling, which would split In 5p."], "structure": {"cell": {"a": 5.061, "c": 4.876}, "sites": [["Ca", "1a", 0, 0, 0], ["La", "2e", 0, 0.5, 0.5], ["In", "1c", 0.5, 0.5, 0], ["O", "1b", 0, 0, 0.5]], "relaxed_in": "r²SCAN+rVV10", "starting_structure": "a calculated one from the Alexandria database"}, "values": {"filled_shells": {"La 5d": {"electrons_per_atom": 2.1, "centre_eV": -2.04, "lower_mark_eV": -5.8, "upper_mark_eV": -0.3}, "La 4f": {"electrons_per_atom": 0.1, "centre_eV": -2.63, "lower_mark_eV": -5.7, "upper_mark_eV": -0.3}, "In 5s": {"electrons_per_atom": 1.2, "centre_eV": -5.45, "lower_mark_eV": -5.9, "upper_mark_eV": -4.6}, "In 5p": {"electrons_per_atom": 2.6, "centre_eV": -1.45, "lower_mark_eV": -2.3, "upper_mark_eV": -0.7}, "O 2p": {"electrons_per_atom": 4.9, "centre_eV": -5.57, "lower_mark_eV": -6.2, "upper_mark_eV": -4.7}}, "states_at_the_fermi_level_per_eV_per_atom": 0.47, "mean_states_per_eV_per_atom_in_ranges_from_the_fermi_level": {"−1.5 to 0 eV": 0.58, "−0.3 to 0 eV": 0.36, "0 to 0.3 eV": 0.64, "0 to 1.5 eV": 1.09}, "shares_at_the_fermi_level_percent": {"La 5d": 68, "Ca 3d": 17, "La 4f": 7, "In 5p": 2, "O 2p": 1, "the rest": 4}, "states_at_the_fermi_level_per_eV_per_atom_of_its_element": {"Ca 3d": 0.41, "La 5d": 0.8, "La 4f": 0.081, "In 5s": 0.002, "In 5p": 0.054, "O 2p": 0.028}}, "ground_state": {"method": "r²SCAN+rVV10", "program": "our DFT code", "energy_above_hull_meV_per_atom": 33, "magnetic_order": "none"}, "notes_on_the_results": {"notes": ["Within 1.5 eV of the Fermi level the density of states, per eV and atom and averaged over about 0.1 eV, is highest (1.67) at +1.35 eV. Within 1.5 eV of the Fermi level it is lowest (0.28) at −0.35 eV."]}, "run_times": {"this_property": ["Our DFT code, r²SCAN+rVV10 single point with density of states, 2 runs (5 atoms, 7×7×7 k-mesh, 2,366-point k-mesh for the density of states): 23 s each on 4 vCPUs (AMD EPYC).", "Of these, the runs added for the analysis of the shells (methods run: r²SCAN+rVV10) used 92 vCPU-seconds.", "Of these, the runs added for the analysis of the Fermi level (methods run: r²SCAN+rVV10) used 92 vCPU-seconds.", "A calculation may also rest on runs that weren't added for it."]}}